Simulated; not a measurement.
{"formula": "Sr3CaTi4O12", "space_group": "C2", "property": "orbital make-up of the electronic states", "method": {"name": "r²SCAN, with Löwdin's projections of the states", "program": "our DFT code", "known_error": "In our tests on 61 crystals, our DFT code and VASP agreed within 0.05 eV on a centre and 1 point on a share nine times in ten, but another choice of orbitals often changes a share by 10 to 60% of itself, and typically moves a centre by 0.1 eV, or by 0.3 for an early metal's d and 0.7 for a metal's p."}, "notes": ["Our DFT code projects the states on free atoms' orbitals, made orthogonal by Löwdin's method, and our own script averages over energy, so counts and shares are approximate.", "A shell's centre is the mean energy of the middle 80% of its filled states, over all its element's atoms, and its marks are the means around their 10% and 90% points. Its count includes its share of the bonds, so a formally empty shell has one too.", "What a shell has below the lowest energy that is counted, as in the 2s bands of N, O and F, is left out, so its count can be short.", "Energies are from the valence-band top, and states are counted down to −12 eV. A shell may have gaps between its marks, so its centre is a mean and needn't be a level. Weight in a distant band can pull a mark far out, and the centre too.", "The shares of the highest filled and the lowest empty state are means over any states that are degenerate with them. Those within 0.3 eV can differ, since a flatter band nearby can outweigh that state.", "The rest of the states lies in shells that aren't named, such as most elements' outer s, or in no orbital, as between the atoms. Most metals' empty p shells aren't projected on, so their neighbours' counts and shares take in part of that weight.", "The empty d shells of Sr and Ca are projected on for the shares, and not for the counts.", "The d shells of Sr and Ca are wide enough to take in part of the neighbours' states, so their weight in the filled states can be too high.", "The remaining notes are on the crystal's structure and ground state.", "The gap in r²SCAN is typically 20 to 30% too narrow, by our tests."], "structure": {"cell": {"a": 9.505, "b": 5.522, "c": 9.495, "beta": 109.28}, "sites": [["Sr", "2a", 0, 0, 0], ["Sr", "4c", 0.2499, 1.0025, 0.7498], ["Ca", "2b", 0, 0.4925, 0.5], ["Ti", "4c", 0.1251, 0.4971, 0.873], ["Ti", "4c", 0.1259, 0.9956, 0.3763], ["O", "2a", 0, 0.4681, 0], ["O", "2b", 0, 0.9411, 0.5], ["O", "4c", 0.0133, 0.2571, 0.7363], ["O", "4c", 0.0134, 0.7553, 0.2415], ["O", "4c", 0.2271, 0.2718, 0.5088], ["O", "4c", 0.2398, 0.761, 0.0085], ["O", "4c", 0.25, 0.5491, 0.7489]], "relaxed_in": "r²SCAN", "starting_structure": "a calculated one from the Materials Project"}, "values": {"filled_shells": {"Ti 3d": {"electrons_per_atom": 2.0, "centre_eV": -3.24, "lower_mark_eV": -4.2, "upper_mark_eV": -1.6}, "O 2p": {"electrons_per_atom": 5.1, "centre_eV": -2.17, "lower_mark_eV": -4.0, "upper_mark_eV": -0.5}}, "shares_within_0.3_eV_of_the_valence_band_top_percent": {"O 2p": 96, "Sr 4d": 2, "Ca 3d": 1, "the rest": 1}, "shares_within_0.3_eV_of_the_conduction_band_bottom_percent": {"Ti 3d": 93, "O 2p": 4, "Sr 4d": 2, "Ca 3d": 1}, "shares_of_the_highest_filled_state_percent": {"O 2p": 97, "Sr 4d": 1, "Ca 3d": 1, "the rest": 1}, "shares_of_the_lowest_empty_state_percent": {"Ti 3d": 95, "Sr 4d": 3, "Ca 3d": 1, "O 2p": 1}}, "ground_state": {"method": "r²SCAN", "program": "our DFT code", "energy_above_hull_meV_per_atom": 10, "magnetic_order": "none"}, "run_times": {"this_property": ["Our DFT code, r²SCAN single point with density of states, 2 runs (20 atoms, 108 k-points, 1,008-point k-mesh for the density of states): 81 to 83 s each on 16 vCPUs (AMD EPYC).", "Of these, the runs added for the analysis of the shells (methods run: r²SCAN) used 22 vCPU-minutes.", "Of these, the runs added for the analysis of the band edges (methods run: r²SCAN) used 22 vCPU-minutes.", "A calculation may also rest on runs that weren't added for it."]}}